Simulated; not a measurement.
{"property": "XPS core-level shifts at a defect", "host": "4H-SiC", "formula": "SiC", "space_group": "P6_3mc", "defect": "As on a site of Si next to B on a site of Si", "symbol": "As_Si–B_Si(0)", "charge": 0, "series": ["Core-level shifts of As in 4H-SiC", "Core-level shifts of B in 4H-SiC", "Core-level shifts of the host's atoms around a guest on a site of Si next to B on a site of Si in 4H-SiC"], "method": "Every value is calculated by DFT, and not measured, in the plane-wave PAW program VASP 6.6.1. The cell has 160 sites, on a lattice from r²SCAN in our DFT code, with one mean-value k-point, a cutoff of 410 eV and the PAW files As_GW, B_GW, C and Si_GW. The start is the lowest state of this charge in an earlier search of many sites, shapes and spins, in r²SCAN and HSE06. Its relaxation is in the meta-GGA r²SCAN, as a closed shell. That state's bonds, charges and core levels are used to choose at most three atoms, within 5.5 Å of the defect. On that structure, r²SCAN, the screened hybrid HSE06 and the GGA PBEsol give each one's binding energy as the difference of two total energies (ΔSCF), without and with a whole core hole. Its electron leaves the cell, the valence electrons relax, and the atoms and the other core electrons are held. The hole has no spin, and there is no spin–orbit coupling. Such an energy holds a constant of the PAW file, so only its shift is given, from a reference in the same supercell. Our own code aligns each cell with the perfect one by its far atoms' core levels, and takes out the potential of a charged defect's images, as Kumagai and Oba's point charges (Phys. Rev. B 89, 195205) in the crystal's calculated static permittivity. Bader charges are from critic2, with the smooth valence density summed in the whole density's basins, so they can differ from all-electron ones. The warm-ups start from neutral atoms' density, which in a charged cell draws a harmless warning from VASP's mixer (BRMIX).", "definitions": "A positive shift is to a higher binding energy. It's that between two peaks of one sample, with one Fermi level, in the limit of few defects. A defect that moves the Fermi level also moves all the peaks together, which isn't counted. A charged defect's own potential is counted, with no screening by free carriers or by a nearby defect of the other sign. The initial-state part is from the Kohn–Sham core level in the ground state, and the screening part is the rest, which is negative where the electrons screen the hole better than at the reference. The final state is the one that an SCF with a closed shell reached, and there are no satellites, widths or intensities. Few atoms lie beside a dilute defect, so a shift doesn't show that its peak could be seen. A small v is a vacancy.", "lab_check": "This method missed its lab check, whose mark was a mean miss of 25%. On 36 shifts of a host's atom with one or two known bonds changed, r²SCAN's mean miss was 0.63 eV, or 56% of the measured shifts' mean size (59% in HSE06 and 52% in PBEsol). Of the 34 that were measured at 0.3 eV or more, it gave 33 the right sign and 1 almost no shift, but it gave the smaller shift of Si–H in silicon the wrong sign. All are lines of O, C, Si, Ge or As, so no metal's line was checked, and none was measured at a lone defect in a bulk crystal. They are of the same bond at a surface, at an interface or in a film, where its strain, screening and charge differ. Our shift was too large in 13 of the 14 where our defect was charged (mostly O–H), and too small in 15 of the 22 where it was neutral. On 6 shifts between two forms of a guest, mostly in heavily doped or implanted samples, r²SCAN's mean miss was 2.55 eV (89%), with every sign right. Most of that miss is from two shifts in SiO₂ between forms of opposite charge, which it made about 2.5 times too large.", "known_error": "In our tests in r²SCAN, a cell about twice as large moved 35 shifts at 16 charged defects by a mean 0.02 eV (1.5% of their mean size) and at most 0.08, and 12 shifts at 6 neutral ones by a mean 0.04 eV (6%) and at most 0.15, at a deep defect in silicon. A cutoff of 600 eV with harder PAW files for the light elements moved 20 shifts by a mean 0.01 eV (0.7%). Like atoms' core levels in the perfect cells differ by up to 0.04 eV, and mostly by under 0.01, so a shift of under 0.1 eV means little. Searching 61 defects again, with three times the random moves, found a lower state at 7 of their 183 stable charges (4%).", "notes": ["This PAW file for As freezes the shallow 3d shell that holds the hole, which can put its shifts off, above all beside O or F. ", "In our test on one pair of gas molecules, the frozen core of this PAW file for B made the B 1s shift 7% larger than all-electron ΔSCF's in PySCF."], "lines": [{"line": "As 3d", "atom": "As1", "which": "the defect's own As", "neighbours_in_r²SCAN": "4 C at 1.93 to 1.94 Å", "Bader_charge_in_r²SCAN_e": 1.3, "against": "the line of As_Si(+1) in the same crystal", "shift_eV": {"r²SCAN": -0.51, "HSE06": -0.52, "PBEsol": -0.49}, "agreement_between_methods": "The three methods agree on the sign. They span 0.03 eV, or 6% of their mean size.", "parts_in_r²SCAN_eV": {"initial_state": -0.5, "screening": -0.01}, "alignment_and_images_included_in_r²SCAN_eV": -0.41, "reference_sites_in_r²SCAN": [{"neighbours": "4 C at 1.92 Å", "Bader_charge_e": 1.34}]}, {"line": "B 1s", "atom": "B2", "which": "the defect's own B", "neighbours_in_r²SCAN": "4 C at 1.76 to 1.77 Å", "Bader_charge_in_r²SCAN_e": 1.72, "against": "the line of B_Si(-1) in the same crystal", "shift_eV": {"r²SCAN": 0.46, "HSE06": 0.46, "PBEsol": 0.45}, "agreement_between_methods": "The three methods agree on the sign. They span 0.01 eV, or 2% of their mean size.", "parts_in_r²SCAN_eV": {"initial_state": 0.45, "screening": 0.01}, "alignment_and_images_included_in_r²SCAN_eV": 0.35, "reference_sites_in_r²SCAN": [{"neighbours": "4 C at 1.77 to 1.78 Å", "Bader_charge_e": 1.7}]}, {"line": "C 1s", "atom": "C6", "which": "the C whose bonds the defect changes most, or one of several such, which is on or near a site of its own, 1.8 Å from the nearest part of the defect", "neighbours_in_r²SCAN": "1 B at 1.77 Å, 2 Si at 1.90 to 1.91 Å and 1 As at 1.93 Å", "Bader_charge_in_r²SCAN_e": -2.07, "against": "the line of C on the same kind of site in the perfect crystal", "shift_eV": {"r²SCAN": 0.56, "HSE06": 0.59, "PBEsol": 0.55}, "shift_from_the_mean_line_of_all_its_sites_eV": {"r²SCAN": 0.58, "HSE06": 0.61, "PBEsol": 0.57}, "agreement_between_methods": "The three methods agree on the sign. They span 0.04 eV, or 7% of their mean size.", "parts_in_r²SCAN_eV": {"initial_state": 0.73, "screening": -0.17}, "alignment_and_images_included_in_r²SCAN_eV": -0.06, "reference_sites_in_r²SCAN": [{"share": 0.5, "neighbours": "4 Si at 1.88 to 1.90 Å", "Bader_charge_e": -2.73, "shift_from_the_mean_eV": -0.03}, {"is_this_atom's": true, "share": 0.5, "neighbours": "4 Si at 1.89 Å", "Bader_charge_e": -2.73, "shift_from_the_mean_eV": 0.03}]}], "structure_in_r²SCAN": {"shape": "One As lies on a 4-fold site of Si, with 4 C at 1.93 to 1.94 Å. One B lies on a 4-fold site of Si, with 4 C at 1.76 to 1.77 Å. Those two atoms are 3.05 Å apart. The site of Si that holds As is of kind 1 of 2, which has 4 C at 1.88 to 1.89 Å in the perfect crystal. The site of Si that holds B is of kind 2 of 2, which has 4 C at 1.89 to 1.90 Å in the perfect crystal.", "largest_force_eV_per_Å": 0.01, "triplet_above_the_closed_shell_at_this_structure_and_k_point_eV": 2.97, "nearest_and_most_shifted_atoms": {"columns": "atom, x, y and z (Å from the defect's middle), Bader charge (e), and initial-state shift (eV; As 3d, B 1s, C 1s and Si 2p) from its own site in the perfect crystal, or for one of the defect's own atoms from its reference", "rows": ["As1 0.001 -0.887 -1.237 +1.30 -0.50", "B2 -0.001 0.888 1.237 +1.72 +0.45", "C3 1.440 1.700 0.640 -2.59 -0.18", "C4 -1.442 1.702 0.640 -2.58 -0.17", "C5 -0.002 0.866 3.007 -2.57 -0.23", "C6 0.000 -0.799 0.689 -2.07 +0.73", "C7 -1.566 -0.003 -1.923 -2.25 +0.82", "C8 1.568 -0.003 -1.924 -2.25 +0.81", "C9 0.000 -2.709 -1.914 -2.26 +0.89", "Si10 1.513 3.494 1.229 +2.71 -0.18", "Si11 -1.516 3.496 1.230 +2.71 -0.16", "Si12 1.511 1.739 3.708 +2.73 -0.19", "Si13 -1.513 1.741 3.707 +2.73 -0.19", "Si14 3.029 0.870 1.230 +2.71 -0.15", "Si15 -3.032 0.871 1.229 +2.71 -0.15", "Si16 -1.522 1.773 -1.237 +2.72 -0.04", "C17 0.000 -0.910 -4.434 -2.73 +0.18"]}, "references": {"As_Si(+1)": "One As lies on a 4-fold site of Si, with 4 C at 1.92 Å. The site of Si that holds As is of kind 1 of 2, which has 4 C at 1.88 to 1.89 Å in the perfect crystal.", "B_Si(-1)": "One B lies on a 4-fold site of Si, with 4 C at 1.77 to 1.78 Å. The site of Si that holds B is of kind 2 of 2, which has 4 C at 1.89 to 1.90 Å in the perfect crystal."}, "primitive_cell_Å": ["3.0779 0.0000 0.0000", "-1.5390 2.6655 0.0000", "0.0000 0.0000 10.0772"], "supercell_matrix": [[0, 4, 0], [2, -1, -1], [-5, -2, 0]], "nearest_image_Å": 12.3}, "run_times": ["r²SCAN relaxation in VASP, with core levels and a triplet's single point, 3 runs (160 atoms): 277 to 716 s each on 16 vCPUs (AMD EPYC).", "r²SCAN relaxation of the perfect cell in VASP, with core levels and Bader charges (160 atoms): 369 s on 16 vCPUs (AMD EPYC).", "r²SCAN single point in VASP, and its Bader charges in critic2, 4 runs (160 atoms): 228 to 277 s each on 16 vCPUs (AMD EPYC).", "r²SCAN single points without a core hole and with each, in VASP, from a semilocal warm-up, 4 runs (160 atoms): 410 to 752 s each on 16 vCPUs (AMD EPYC, Intel Xeon).", "HSE06 single point without a core hole, in VASP, from a semilocal warm-up, 4 runs (160 atoms): 331 to 651 s each on 16 vCPUs (AMD EPYC, Intel Xeon).", "HSE06 single point with a core hole, in VASP, from a semilocal warm-up, 7 runs (160 atoms): 449 to 755 s each on 16 vCPUs (AMD EPYC, Intel Xeon).", "PBEsol single points without a core hole and with each, in VASP, from a semilocal warm-up, 4 runs (160 atoms): 192 to 450 s each on 16 vCPUs (AMD EPYC, Intel Xeon).", "PBEsol single point without a core hole, in VASP, from a semilocal warm-up (160 atoms): 72 s on 16 vCPUs (AMD EPYC)."]}